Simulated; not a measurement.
{"formula": "Ti4ON3", "space_group": "Pm-3m", "property": "relaxed structure and formation energy", "method": {"name": "r²SCAN", "program": "dft", "known_error": "On compounds other than oxides and halides in our tests, it missed measured formation enthalpies by 0.06 eV per atom and volumes by 1.6% on average. Its competing phases and elements may have used one too. Put on one zero, their energies agreed within 0.13 meV per atom in nine of ten, but about one magnetic run in fifty ended in another state."}, "notes": ["A learned potential took the relaxation's first steps, and DFT finished it. No distortion of lower symmetry was looked for, except any that an order of spins or orbitals brings, so the crystal may be unstable against one.", "The hull is built from a list of measured and predicted phases of these elements, in the same method. Most of those were relaxed by a learned potential and then loosely by DFT, which in a few left the potential's cell as it was.", "In our tests the cohesive energies of 22 transition metals missed by 0.4 eV per atom on average, and a compound carries its elements' errors in proportion.", "The states at the Fermi level are averaged over about 0.1 eV.", "A label such as Ti1 counts that element's sites, in the structure's order.", "The formation energy is relative to ω-Ti (lower in r²SCAN than its usual form), O₂ molecules and N₂ molecules.", "Our list of phases has no other structure of this formula, so none was compared."], "structure": {"cell": {"a": 4.238}, "sites": [["Ti", "1a", 0, 0, 0], ["Ti", "3c", 0, 0.5, 0.5], ["O", "1b", 0.5, 0.5, 0.5], ["N", "3d", 0.5, 0, 0]], "relaxed_in": "r²SCAN", "before_relaxation": {"source": "an ordered model of a disordered alloy, made by putting other elements into a structure from the Materials Project or the Crystallography Open Database and relaxing it with the learned potential PET-OMat", "space_group": "Pm-3m", "cell": {"a": 4.253}, "sites": [["Ti", "1a", 0, 0, 0], ["Ti", "3c", 0, 0.5, 0.5], ["O", "1b", 0.5, 0.5, 0.5], ["N", "3d", 0.5, 0, 0]]}}, "values": {"formation_energy_eV_per_atom": -2.099, "energy_above_hull_meV_per_atom": 59, "cohesive_energy_eV_per_atom": 6.59, "band_gap_eV": 0.0, "states_at_fermi_level_per_eV_per_atom": 0.47, "unenhanced_sommerfeld_coefficient_mJ_per_K2_per_mol_of_atoms": 1.11, "density_g_per_cm3": 5.44, "volume_Å3_per_atom": 9.51, "magnetic_order": "none", "dimensions_of_bonding": 3, "is_polar": false, "nearest_neighbours_Å": {"Ti–N": 2.12, "Ti–O": 2.12}, "neighbours": {"Ti1": "6 N at 2.12 Å [TiN₆ octahedron]", "Ti2": "2 O at 2.12 Å and 4 N at 2.12 Å [TiO₂N₄ octahedron]", "O": "6 Ti at 2.12 Å", "N": "6 Ti at 2.12 Å"}, "shortest_distances_of_other_pairs_Å": {"Ti–Ti": 3.0}, "lowest_mixture_of_other_formulas": [{"formula": "TiN", "space_group": "Fm-3m", "share_of_atoms": 0.75, "formation_energy_eV_per_atom": -1.943, "structure_is_from": "the Materials Project"}, {"formula": "TiO", "space_group": "P-62m", "share_of_atoms": 0.25, "formation_energy_eV_per_atom": -2.804, "structure_is_from": "the Materials Project"}], "energy_above_that_mixture_meV_per_atom": 59}, "notes_on_the_results": {"notes": ["Through its 6 N, Ti1 shares edges with 12 Ti, and corners with 6 Ti (Ti–N–Ti 180°). Through its 2 O and 4 N, Ti2 shares edges with 12 Ti, and corners with 6 Ti (Ti–O/N–Ti 180°).", "No lower state came from starting with parallel or opposed spins."]}, "run_times": {"relaxation_and_ground_state": ["The learned potential PET-MAD, first guess at the structure, which DFT may not use (8 atoms): 15 s on 4 vCPUs (AMD EPYC).", "r²SCAN single point, 13 runs: from 4 s (8 atoms, 432 k-points, light settings) to 17 s (16 atoms, 216 k-points, spin-polarised, light settings) on 4 vCPUs (AMD EPYC), summing to 1.8 min.", "r²SCAN relaxation (8 atoms, 500 k-points, 5 steps): 10 s on 4 vCPUs (AMD EPYC).", "r²SCAN single point with band energies (8 atoms, 9×9×9 k-mesh, bands at 118 k-points): 12 s on 4 vCPUs (AMD EPYC).", "Together these used 9.6 vCPU-minutes."]}}